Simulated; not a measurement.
{"formula": "K3ScSb2O6", "space_group": "P-3m1", "property": "lattice thermal conductivity", "of": {"temperature_K": 300}, "method": {"name": "the phonons' Boltzmann equation with three-phonon, four-phonon and isotope scattering, and wave-like tunnelling between branches, on forces from r²SCAN", "program": "The DFT code, phono3py 4.13 and FourPhonon 1.3, with our own scripts for the force constants", "known_error": "In our test of r²SCAN near 300 K on 44 crystals that are bonded in three dimensions, it lay typically 13% above single crystals' measured values and 50% above polycrystals', and one in ten was off by a factor of 2."}, "notes": ["The crystal is taken as perfectly ordered, and any mixing of its elements on one kind of site, as in a solid solution, would usually lower the conductivity, and greatly if their masses differ widely.", "The conductivity is a mean over directions, for the perfect lattice as it is at 0 K, whether or not that survives to this temperature.", "The force constants were fitted to the forces in 90 randomly displaced supercells, with Born charges found by perturbation theory with r²SCAN.", "The strongest bonds set the cubic forces' share, which says little of a loosely held atom.", "The carriers' medians are weighted by the heat that each mode carries, and that of the free path needn't be the product of the other two. These medians follow whichever modes still carry the heat, so more scattering can raise them.", "The carriers' speed along a direction is only its part that way, and the figures that name no direction are of the mean.", "Branches are counted from the lowest at each wavevector.", "The phonons' mesh has 729 wavevectors, and a listed mode's share of the heat is that of all its equivalent wavevectors together. The modes nearest Γ also stand for the longer waves that the mesh misses, so their shares, and those of the lowest frequencies, depend on the mesh.", "Tunnelling between branches is in the conductivity, and is left out of the shares of the heat and of the medians.", "An element's sites are numbered in the order in which the structure lists them.", "Wavevectors q are in the reciprocal axes of the conventional cell.", "The values leave out spin–orbit coupling.", "The remaining notes are on the crystal's structure and ground state.", "The gap in r²SCAN is typically 20 to 30% too narrow, by our tests."], "structure": {"cell": {"a": 5.884, "c": 7.002}, "sites": [["K", "1a", 0, 0, 0], ["K", "2d", "1/3", "2/3", 0.3512], ["Sc", "1b", 0, 0, 0.5], ["Sb", "2d", "1/3", "2/3", 0.8139], ["O", "6i", 0.1675, 0.8325, 0.6805]], "relaxed_in": "r²SCAN", "starting_structure": "a calculated one from the Alexandria database"}, "values": {"conductivity_W_per_m_K": 3.1, "conductivity_by_axis_W_per_m_K": {"a": 3.9, "b": 3.9, "c": 1.5}, "isotopically_pure_conductivity_W_per_m_K": 3.1, "conductivity_in_100_nm_grains_W_per_m_K": 2.5, "conductivity_by_axis_within_one_100_nm_grain_W_per_m_K": {"a": 3.1, "b": 3.1, "c": 1.2}, "frequency_below_which_heat_is_carried_in_100_nm_grains_cm-1": {"50%": 71, "90%": 217}, "percent_of_heat_by_the_lowest_three_branches_in_100_nm_grains": 71, "lattice_thermal_diffusivity_mm2_per_s": 1.6, "isochoric_heat_capacity_MJ_per_m3_K": 2.0, "heat_carriers": {"median_free_path_nm": 20, "median_speed_km_per_s": 2.8, "median_lifetime_ps": 7.1, "percent_of_heat_capacity_that_carries_half_the_heat": 1.2}, "heat_carriers_along_the_best_direction": {"median_speed_km_per_s": 2.3, "median_lifetime_ps": 6.9, "percent_of_heat_capacity_that_carries_half_the_heat": 0.8}, "heat_carriers_along_the_worst_direction": {"median_speed_km_per_s": 1.8, "median_lifetime_ps": 7.7, "percent_of_heat_capacity_that_carries_half_the_heat": 0.48}, "frequency_below_which_heat_is_carried_cm-1": {"50%": 64, "90%": 177}, "percent_of_heat_by_frequency_cm-1": {"0 to 50": 40, "50 to 100": 40, "100 to 150": 6, "150 to 200": 4, "200 to 250": 3, "250 to 300": 2, "over 300": 5}, "percent_of_heat_by_branch": {"1": 18, "2": 25, "3": 34, "4": 4, "5": 1, "6": 2, "7 to 36": 16}, "modes_that_carry_the_most_heat": [{"branch": 3, "at": "q = (1/9, 0, 0)", "equivalent_wavevectors": 6, "frequency_cm-1": 42, "speed_km_per_s": 5.6, "lifetime_ps": 20, "percent_of_heat": 7.2}, {"branch": 3, "at": "q = (0, 1/9, 1/9)", "equivalent_wavevectors": 6, "frequency_cm-1": 44, "speed_km_per_s": 5.2, "lifetime_ps": 16, "percent_of_heat": 3.9}, {"branch": 3, "at": "q = (1/9, 0, 1/9)", "equivalent_wavevectors": 6, "frequency_cm-1": 45, "speed_km_per_s": 5.2, "lifetime_ps": 15, "percent_of_heat": 3.7}, {"branch": 3, "at": "q = (1/9, 1/9, 1/9)", "equivalent_wavevectors": 12, "frequency_cm-1": 70, "speed_km_per_s": 4.5, "lifetime_ps": 8.2, "percent_of_heat": 2.5}, {"branch": 2, "at": "q = (1/9, 0, 0)", "equivalent_wavevectors": 6, "frequency_cm-1": 25, "speed_km_per_s": 3.2, "lifetime_ps": 18, "percent_of_heat": 2.2}, {"branch": 3, "at": "q = (1/9, 1/9, 2/9)", "equivalent_wavevectors": 12, "frequency_cm-1": 74, "speed_km_per_s": 4.1, "lifetime_ps": 7.7, "percent_of_heat": 1.7}, {"branch": 1, "at": "q = (1/9, 0, 0)", "equivalent_wavevectors": 6, "frequency_cm-1": 17, "speed_km_per_s": 2.4, "lifetime_ps": 26, "percent_of_heat": 1.7}, {"branch": 2, "at": "q = (1/9, 1/9, 1/9)", "equivalent_wavevectors": 12, "frequency_cm-1": 45, "speed_km_per_s": 3.2, "lifetime_ps": 10, "percent_of_heat": 1.5}], "heat_capacity_weighted_anharmonic_linewidth_percent_of_frequency": 3.3, "cubic_forces_at_classical_thermal_displacements_percent_of_harmonic": 20, "four_phonon_percent_of_heat_carrying_phonons_scattering": 14, "tunnelling_percent_of_conductivity": 10}, "ground_state": {"method": "r²SCAN", "program": "dft", "energy_above_hull_meV_per_atom": 0, "magnetic_order": "none"}, "notes_on_the_results": {"notes": ["The conductivity would be 17% higher without four-phonon scattering, and unchanged in the relaxation-time approximation.", "Our own correction for the longest sound waves, which phono3py's mesh samples poorly, gives 11% of the conductivity.", "The grains' walls are taken to scatter every phonon. The conductivity in grains includes 0.31 W/(m K) of tunnelling, which was calculated again with the walls' scattering added to the modes' widths. The values by axis within one grain include tunnelling.", "Tunnelling isn't calculated again for the mean values without four-phonon scattering and with one isotope of each element, but is held at 0.31 W/(m K).", "By the fitted force constants, the lowest optical mode at Γ is 79 cm⁻¹, moving the atoms mostly perpendicular to c, with 100% of its kinetic energy on O; and the lowest mode of the waves that double the cell, at A, is 42 cm⁻¹, moving the atoms mostly perpendicular to c, with 51% of its kinetic energy on Sb, 19% on K (19% on K2), 19% on O and 11% on Sc. A mode can be low because its atoms are heavy, so these shares needn't show which atom is held most loosely.", "A separate calculation of its harmonic spectrum, by frozen waves, found no imaginary mode at its own wavevectors."]}, "run_times": {"this_property": ["Drawing of randomly displaced supercells: 2 s on 4 vCPUs (AMD EPYC).", "r²SCAN single point, 64 runs: from 15 s (48 atoms, 4 k-points) to 57 s (60 atoms, 4 k-points) on 4 vCPUs (Intel Xeon), summing to 28 min.", "r²SCAN single point, 30 runs: from 4 s (48 atoms, 2×2×2 k-mesh) to 39 s (60 atoms, 6 k-points) on 16 vCPUs, summing to 6.5 min.", "r²SCAN DFPT permittivity and Born charges with their ground state (12 atoms, 4×4×4 k-mesh, further k-points of its own for the field's response): 11 s on 16 vCPUs (Intel Xeon).", "phono3py and FourPhonon, phonon Boltzmann transport with three-phonon scattering and randomly sampled four-phonon processes, after a fit of force constants to given forces (12 atoms, 729 three-phonon q-points): 3.8 min on 16 vCPUs (AMD EPYC).", "Together these used 4.7 vCPU-hours."]}}